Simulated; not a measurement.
{"formula": "K2Ag2NpTe4", "space_group": "C2/m", "property": "relaxed structure and formation energy", "method": {"name": "r²SCAN+rVV10", "program": "dft", "known_error": "On compounds of Pa to Cm in our tests, with or without rVV10, it missed over 50 measured formation enthalpies by 0.07 to 0.08 eV per atom and 147 volumes by 2.2% on average. Its competing phases and elements may have used any of our builds."}, "notes": ["A learned potential took the relaxation's first steps, and DFT finished it. No distortion of lower symmetry was looked for, except any that an order of spins or orbitals brings, so the crystal may be unstable against one.", "The values with spin–orbit coupling rest on a further run, with no atom moved and the spins started along c. All the others leave it out. With Pa to Cm we haven't tested the coupling's effect on the formation energy against measurement, and it can differ much between functionals and between programs.", "In our tests the cohesive energies of 22 transition metals missed by 0.4 eV per atom on average, and a compound carries its elements' errors in proportion.", "In our tests the cohesive energies of Th to Cm missed by up to 1 eV per atom.", "A label such as Te1 counts that element's sites, in the structure's order.", "The formation energy is relative to bcc K, fcc Ag, α-Np and trigonal Te.", "Our list of phases has no other structure of this formula, so none was compared.", "A partly filled 5f shell has several states in r²SCAN, and a calculation can end in one that is up to 0.1 eV per atom above the lowest, with another gap and another ranking of the magnetic orders.", "The moments on neptunium are the spins alone, without the orbital moment, which opposes the spin and is usually as large or larger. The real moments on neptunium, and their order, may be quite different, or they may vanish.", "Neptunium has no stable isotope, so this crystal is radioactive.", "Its gap is called direct or indirect in the zone of the magnetic cell, which is twice as large as the crystal's primitive cell and folds its bands.", "r²SCAN+rVV10 can choose the wrong magnetic order, or give one to a crystal that really has none."], "caution": "Some of these results are doubtful; see the notes after them.", "values": {"formation_energy_eV_per_atom": -0.931, "energy_above_hull_meV_per_atom": 0, "cohesive_energy_eV_per_atom": 3.5, "band_gap_eV": 0.35, "gap_is_direct": false, "least_direct_gap_eV": 0.43, "density_g_per_cm3": 6.11, "volume_Å3_per_atom": 31.43, "magnetic_order": "antiferromagnetic", "kind_of_order_is_decided_in_this_method": true, "net_moment_μB_per_formula_unit": 0.0, "formation_energy_with_spin_orbit_eV_per_atom": -0.921, "band_gap_with_spin_orbit_eV": 0.3, "dimensions_of_bonding": 3, "is_polar": false, "nearest_neighbours_Å": {"Ag–Te": 2.8, "Np–Te": 3.06, "K–Te": 3.5}, "neighbours": {"K": "7 Te at 3.50 to 3.67 Å", "Ag": "4 Te (1 at 2.80, 2 at 2.84 and 1 at 2.89 Å) and 2 Ag at 3.02 Å [AgTe₄ tetrahedron, angles 103 to 116°]", "Np": "6 Te (2 at 3.06 and 4 at 3.09 Å) [NpTe₆ octahedron, angles 86 to 94°]", "Te1": "3 Ag (2 at 2.84 and 1 at 2.89 Å), 1 Np at 3.06 Å and 3 K (2 at 3.50 and 1 at 3.60 Å)", "Te2": "1 Ag at 2.80 Å, 2 Np at 3.09 Å and 4 K (2 at 3.63 and 2 at 3.67 Å)"}, "shortest_distances_of_other_pairs_Å": {"Ag–Np": 3.76, "K–Ag": 3.82}, "lowest_mixture_of_other_formulas": [{"formula": "KAg3Te2", "space_group": "C2/m", "share_of_atoms": 0.444, "formation_energy_eV_per_atom": -0.436, "structure_is_from": "the Materials Project"}, {"formula": "KNpTe2", "space_group": "R-3m", "share_of_atoms": 0.415, "formation_energy_eV_per_atom": -1.435, "structure_is_from": "Alexandria"}, {"formula": "K2Te3", "space_group": "Pnma", "share_of_atoms": 0.111, "formation_energy_eV_per_atom": -0.858, "structure_is_from": "the Materials Project"}, {"formula": "NpTe3", "space_group": "Cmcm", "share_of_atoms": 0.03, "formation_energy_eV_per_atom": -0.961, "structure_is_from": "the Materials Project"}], "energy_above_that_mixture_meV_per_atom": -18}, "structure": {"cell": {"a": 16.156, "b": 4.454, "c": 8.398, "beta": 110.59}, "sites": [["K", "4i", 0.1332, 0, 0.5735], ["Ag", "4i", 0.3149, 0, 0.0118], ["Np", "2a", 0, 0, 0], ["Te", "4i", 0.1982, 0, 0.2056], ["Te", "4i", 0.488, 0, 0.2465]], "relaxed_in": "r²SCAN+rVV10", "before_relaxation": {"source": "a calculated one from the Alexandria database", "space_group": "C2/m", "cell": {"a": 16.276, "b": 4.501, "c": 8.49, "beta": 109.75}, "sites": [["K", "4i", 0.1343, 0, 0.5782], ["Ag", "4i", 0.318, 0, 0.0139], ["Np", "2a", 0, 0, 0], ["Te", "4i", 0.1964, 0, 0.202], ["Te", "4i", 0.4905, 0, 0.2437]]}}, "notes_on_the_results": {"notes": ["The hull is built from a list of measured and predicted phases of these elements, in the same method. Most of those were relaxed by a learned potential and then loosely by DFT, which in a few left the potential's cell as it was. Where a further search of such a phase's structure and magnetic order ended lower and lowers the hull, that result counts.", "Through its 4 Te, Ag shares edges with 2 Ag and 2 Np, and corners with 2 Ag (Ag–Te–Ag 103°) and 1 Np. Through its 6 Te, Np shares edges with 4 Ag and 2 Np, and corners with 2 Ag. That count leaves out K.", "The relaxed crystal is itself among the listed phases, one from Alexandria.", "Spin–orbit coupling changes the gap by at most a third, and on average narrows the direct gaps by under a third of the least one, so the bands are taken not to be inverted by it. Its band edges weren't searched for again with spin–orbit coupling, so its gap with that may be too wide.", "In r²SCAN+rVV10, a gap as narrow as this crystal's is often half the real one, or less."]}, "run_times": {"relaxation_and_ground_state": ["The learned potential PET-OMat, first guess at the structure, which DFT may not use (9 atoms): 7 s on 4 vCPUs (AMD EPYC).", "r²SCAN+rVV10 single point (9 atoms, 36 k-points, spin-polarised): 2.5 min on 4 vCPUs (Intel Xeon).", "r²SCAN+rVV10 single point, 10 runs (spin-polarised): from 21 s (9 atoms, 80 k-points, light settings) to 7.6 min (18 atoms, 80 k-points) on 16 vCPUs, summing to 20 min.", "r²SCAN+rVV10 relaxation (9 atoms, 80 k-points, spin-polarised, 6 steps): 1.9 min on 16 vCPUs (AMD EPYC).", "r²SCAN+rVV10 relaxation (18 atoms, 36 k-points, spin-polarised, 5 steps): 12 min on 32 vCPUs (Intel Xeon).", "r²SCAN+rVV10 relaxation, with its SCF unconverged (18 atoms, 36 k-points, spin-polarised): 5.7 min on 16 vCPUs (AMD EPYC).", "r²SCAN+rVV10 single point with band energies, 3 runs (18 atoms, spin-polarised): from 3.4 min (80 k-points, bands at 22 k-points) to 4.5 min (80 k-points, bands at 143 k-points) on 16 vCPUs (AMD EPYC), summing to 12 min.", "r²SCAN+rVV10+SOC single point with band energies (18 atoms, 3×3×3 k-mesh, bands at 13 k-points): 10 min on 16 vCPUs (Intel Xeon).", "Together these used 20 vCPU-hours."]}}